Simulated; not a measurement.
{"formula": "Ca2Ru2CAs2", "space_group": "C2/m", "property": "electric field gradients and quadrupole couplings", "method": {"name": "r²SCAN", "program": "dft", "known_error": "In our tests on 74 crystals, 83 quadrupole couplings of various elements lay typically 10% from the measured ones, and within 25% four times in five, though small ones can be far off."}, "notes": ["The gradients are for atoms at rest. Vzz is the tensor's principal value of largest size. A coupling is the size of eQVzz/h, for the isotope's tabulated quadrupole moment Q (Stone, IAEA, INDC(NDS)-0833, 2021)."], "caution": "Some of these results are doubtful; see the notes after them.", "structure": {"cell": {"a": 11.187, "b": 4.013, "c": 6.941, "beta": 124.53}, "sites": [["Ca", "4i", 0.4403, 0, 0.7006], ["Ru", "4i", 0.1863, 0, 0.0715], ["C", "2a", 0, 0, 0], ["As", "4i", 0.1766, 0, 0.7107]], "relaxed_in": "r²SCAN", "starting_structure": "a calculated one from the Alexandria database"}, "values": {"sites": {"Ca": {"Vzz_1e21_V_per_m2": 1.12, "asymmetry": 0.95, "isotope": "43Ca", "quadrupole_coupling_size_MHz": 1.11, "highest_NQR_line_MHz": 0.214}, "Ru": {"Vzz_1e21_V_per_m2": 3.05, "asymmetry": 0.78, "isotope": "101Ru", "quadrupole_coupling_size_MHz": 33.9, "highest_NQR_line_MHz": 9.31}, "C": {"Vzz_1e21_V_per_m2": -3.46, "asymmetry": 0.36}, "As": {"Vzz_1e21_V_per_m2": 7.05, "asymmetry": 0.66, "Vzz_axis": "at 72° to its shortest bond (to Ru)", "isotope": "75As", "quadrupole_coupling_size_MHz": 53.0, "highest_NQR_line_MHz": 28.3}}}, "ground_state": {"method": "r²SCAN", "program": "dft", "energy_above_hull_meV_per_atom": 44, "magnetic_order": "none"}, "notes_on_the_results": {"notes": ["By Löwdin's projections, As's p orbital along the axis of Vzz holds 1.19 electrons, and the two across it 1.27 each on average. These counts move charge from anions to cations, so they compare only between sites with like neighbours, and to about 0.03 electron. In our tests an imbalance of under 0.2 electron followed the gradient poorly.", "At Ca, Ru and C, a coarser mesh of k-points may change the gradient by up to a quarter, or by 0.04 × 10²¹ V/m² where it is small.", "Where the asymmetry is near 1, Vzz's sign and axis say little."]}, "run_times": {"this_property": ["r²SCAN single point with electric field gradients, 2 runs (7 atoms): 17 s (1,536 k-points) and 31 s (3,200 k-points) on 16 vCPUs (AMD EPYC).", "r²SCAN single point (7 atoms, 672 k-points): 39 s on 4 vCPUs (AMD EPYC).", "Together these used 15 vCPU-minutes."]}}